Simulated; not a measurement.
{"formula": "TaVRh", "space_group": "Amm2", "property": "relaxed structure and formation energy", "method": {"name": "r²SCAN", "program": "dft", "known_error": "On alloys and other crystals with few anions or none in our tests, it missed measured formation enthalpies by 0.05 eV per atom and volumes by 1.5% on average. Its competing phases and elements may have used any of our builds. Put on one zero, their energies agreed within 0.13 meV per atom in nine of ten, but about one magnetic run in fifty ended in another state."}, "notes": ["A learned potential took the relaxation's first steps, and DFT finished it. No distortion of lower symmetry was looked for, except any that an order of spins or orbitals brings, so the crystal may be unstable against one.", "The values with spin–orbit coupling rest on a further run, with no atom moved. All the others leave it out.", "The hull is built from a list of measured and predicted phases of these elements, in the same method. Most of those were relaxed by a learned potential and then loosely by DFT, which in a few left the potential's cell as it was.", "In our tests the cohesive energies of 22 transition metals missed by 0.4 eV per atom on average, and a compound carries its elements' errors in proportion.", "The states at the Fermi level are averaged over about 0.1 eV.", "A label such as Ta1 counts that element's sites, in the structure's order.", "The formation energy is relative to bcc Ta, bcc V and fcc Rh.", "Our list of phases has no other structure of this formula, so none was compared."], "values": {"formation_energy_eV_per_atom": -0.377, "energy_above_hull_meV_per_atom": 44, "cohesive_energy_eV_per_atom": 6.4, "band_gap_eV": 0.0, "states_at_fermi_level_per_eV_per_atom": 0.98, "unenhanced_sommerfeld_coefficient_mJ_per_K2_per_mol_of_atoms": 2.3, "density_g_per_cm3": 12.31, "volume_Å3_per_atom": 15.05, "magnetic_order": "none", "formation_energy_with_spin_orbit_eV_per_atom": -0.38, "band_gap_with_spin_orbit_eV": 0.0, "states_at_fermi_level_with_spin_orbit_per_eV_per_atom": 0.95, "dimensions_of_bonding": 3, "is_polar": true, "nearest_neighbours_Å": {"V–V": 2.37, "V–Rh": 2.38, "Ta–Rh": 2.83}, "neighbours": {"Ta1": "5 Rh (1 at 2.88, 2 at 2.96 and 2 at 2.99 Å), 7 V (4 at 2.91, 2 at 2.97 and 1 at 3.05 Å) and 4 Ta (1 at 3.01, 1 at 3.02 and 2 at 3.10 Å)", "Ta2": "7 Rh at 2.83 to 3.10 Å, 5 V (1 at 2.87, 2 at 2.90 and 2 at 3.03 Å) and 4 Ta (1 at 3.02, 2 at 3.10 and 1 at 3.23 Å)", "V1": "4 V (2 at 2.37 and 2 at 2.60 Å), 2 Rh at 2.56 Å and 6 Ta (2 at 2.87 and 4 at 2.97 Å) [icosahedron]", "V2": "6 Rh (2 at 2.38, 2 at 2.46 and 2 at 2.59 Å) and 6 Ta (4 at 3.03 and 2 at 3.05 Å) [icosahedron]", "V3": "4 V at 2.37 to 2.66 Å, 2 Rh at 2.56 Å and 6 Ta (2 at 2.90 and 4 at 2.91 Å) [icosahedron]", "Rh1": "4 V (1 at 2.46 and 3 at 2.56 Å), 2 Rh at 2.63 Å and 6 Ta at 2.88 to 2.99 Å [icosahedron]", "Rh2": "2 V at 2.38 and 2.59 Å, 4 Rh (1 at 2.50, 1 at 2.62 and 2 at 2.63 Å) and 6 Ta (2 at 2.83, 2 at 2.96 and 2 at 3.10 Å) [icosahedron]"}, "lowest_mixture_of_other_formulas": [{"formula": "Ta2V3Rh", "space_group": "P6_3/mmc", "share_of_atoms": 0.667, "formation_energy_eV_per_atom": -0.314, "structure_is_by_analogy": true}, {"formula": "TaRh2", "space_group": "I4_1/amd", "share_of_atoms": 0.333, "formation_energy_eV_per_atom": -0.633, "structure_is_from": "our own calculations"}], "energy_above_that_mixture_meV_per_atom": 44}, "structure": {"cell": {"a": 8.289, "b": 5.118, "c": 8.517}, "sites": [["Ta", "4c", 0.1817, 0, 0], ["Ta", "4c", 0.3054, 0, 0.3337], ["V", "2a", 0, 0, 0.4912], ["V", "2b", 0.5, 0, 0.8214], ["V", "4d", 0, 0.2406, 0.2534], ["Rh", "4c", 0.2487, 0, 0.6688], ["Rh", "4e", 0.5, 0.2443, 0.0592]], "relaxed_in": "r²SCAN", "before_relaxation": {"source": "a calculated one, made by putting other elements into a structure from the Materials Project or the Crystallography Open Database and relaxing it with the learned potential PET-OMat", "space_group": "Amm2", "cell": {"a": 8.371, "b": 5.131, "c": 8.552}, "sites": [["Ta", "4c", 0.1832, 0, 0], ["Ta", "4c", 0.3076, 0, 0.3323], ["V", "2a", 0, 0, 0.4931], ["V", "2b", 0.5, 0, 0.8266], ["V", "4d", 0, 0.2409, 0.2529], ["Rh", "4c", 0.2485, 0, 0.6672], ["Rh", "4e", 0.5, 0.2455, 0.0638]]}}, "notes_on_the_results": {"notes": ["No lower state came from starting with parallel or opposed spins."]}, "run_times": {"relaxation_and_ground_state": ["The learned potential PET-OMat, first guess at the structure, which DFT may not use (12 atoms): 10 s on 4 vCPUs (AMD EPYC).", "r²SCAN single point, 15 runs (12 atoms): from 17 s (180 k-points, light settings) to 40 s (500 k-points) on 4 vCPUs (AMD EPYC), summing to 7.8 min.", "r²SCAN single point, 6 runs (spin-polarised, light settings): from 21 s (12 atoms, 180 k-points) to 42 s (24 atoms, 96 k-points) on 16 vCPUs (AMD EPYC), summing to 3.1 min.", "r²SCAN relaxation (12 atoms, 240 k-points, 7 steps): 18 s on 16 vCPUs (AMD EPYC).", "r²SCAN single point with band energies (12 atoms, 256 k-points, bands at 200 k-points): 21 s on 16 vCPUs (AMD EPYC).", "r²SCAN single point with density of states (12 atoms, 108 k-points, 864-point k-mesh for the density of states): 13 s on 16 vCPUs (AMD EPYC).", "r²SCAN+SOC single point with density of states (12 atoms, 108 k-points, 864-point k-mesh for the density of states): 43 s on 16 vCPUs (AMD EPYC).", "Together these used 1.8 vCPU-hours."]}}